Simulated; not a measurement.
{"formula": "Ba2ZrOSe3", "space_group": "Immm", "property": "spin–orbit splittings at the band edges", "method": {"name": "r²SCAN with spin–orbit coupling", "program": "dft", "known_error": "In our tests on 11 semiconductors with no atom heavier than tellurium, r²SCAN's split-off energies were typically 5% under the measured ones (in Carrier and Wei, arXiv:cond-mat/0403409), while its gaps are usually too narrow, and its spin splittings have had only one test against measurement (Sakano et al., arXiv:1205.3005)."}, "notes": ["The bands, and so the gap, were made self-consistent with spin–orbit coupling, with no atom moved.", "The crystal has an inversion, which with time reversal keeps every level twofold, so no band's spins are split.", "The remaining notes are on the crystal's structure and ground state.", "The gap in r²SCAN+rVV10 is typically 20 to 30% too narrow, by our tests."], "values": {"r²SCAN_gap_without_the_coupling_eV": 1.25, "r²SCAN_gap_with_the_coupling_eV": 1.2, "valence_top_at": "Γ", "conduction_bottom_at": "Γ", "valence_spin_splitting_meV": 0, "valence_spin_splitting_coefficient_α_eV_Å": 0, "conduction_spin_splitting_meV": 0, "conduction_spin_splitting_coefficient_α_eV_Å": 0}, "structure": {"cell": {"a": 4.147, "b": 5.289, "c": 16.981}, "sites": [["Ba", "4i", 0, 0, 0.353], ["Zr", "2a", 0, 0, 0], ["O", "2b", 0, 0.5, 0.5], ["Se", "2d", 0.5, 0, 0.5], ["Se", "4i", 0, 0, 0.1624]], "relaxed_in": "r²SCAN+rVV10", "starting_structure": "a calculated one from the Alexandria database"}, "ground_state": {"method": "r²SCAN+rVV10", "program": "dft", "energy_above_hull_meV_per_atom": 98, "magnetic_order": "none"}, "notes_on_the_results": {"notes": ["Without the coupling, neither edge is a threefold level that lies clear of the other bands, so no split-off energy is given."]}, "run_times": {"this_property": ["r²SCAN single point, 2 runs (7 atoms): 10 s (64 k-points) and 16 s (240 k-points) on 4 vCPUs (AMD EPYC).", "r²SCAN single point with band energies, 2 runs (7 atoms, 64 k-points): 10 s (bands at 4 k-points) and 16 s (bands at 59 k-points) on 4 vCPUs (AMD EPYC).", "r²SCAN+SOC single point with band energies (7 atoms, 64 k-points, with a search for the band edges over many further k-points): 12 s on 16 vCPUs (AMD EPYC).", "Together these used 6.7 vCPU-minutes."]}}